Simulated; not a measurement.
{"formula": "AgCd2InSe4", "space_group": "I-42m", "property": "point defect", "of": {"defect": "Se vacancy"}, "method": {"name": "HSE06 supercell at one k-point, with the atoms held where r²SCAN+rVV10 left them after a search in PBEsol, and corrected for its size", "program": "VASP 6.6.1, with our DFT code for the band gap and the permittivities, and pydefect 0.10.1 for the correction", "known_error": "Seven anion vacancies' levels were 0.5 eV from measured ones on average."}, "notes": ["Charges from +2 to 0 were calculated, in a supercell of 48 atoms whose images lie 11.4 Å apart. There, at one mean-value k-point, away from Γ, VASP relaxed seven defect structures with PBEsol, and then, with r²SCAN+rVV10, the best at each charge that the defect held. A relaxation stops, often at its first step in the second functional, once it is predicted to gain under 4 meV more in the first or 8 meV in the second, and that gain is counted. One that runs out of steps may have up to 50 meV left. The size correction (after Kumagai and Oba) uses a static permittivity of 10.4 to 10.6 by axis.", "The remaining notes are on the crystal's structure and ground state.", "r²SCAN+rVV10 puts Cu's and Ag's filled d levels too high, so such a compound's gap is typically 0.6 to 1.1 eV too narrow, and can close."], "caution": "Some of these results are doubtful; see the notes after them.", "structure": {"cell": {"a": 6.115, "c": 11.978}, "sites": [["Ag", "2a", 0, 0, 0], ["Cd", "4d", 0, 0.5, 0.25], ["In", "2b", 0, 0, 0.5], ["Se", "8i", 0.2468, 0.2468, 0.3769]], "relaxed_in": "r²SCAN+rVV10", "starting_structure": "a calculated one from the Alexandria database"}, "values": {"host_band_gap_eV": 1.19, "stable_charges": [2, 0], "further_charges_may_be_stable": true, "transition_levels": [{"charges": "+2/0", "above_valence_band_eV": 0.68, "below_conduction_band_eV": 0.52}]}, "ground_state": {"method": "r²SCAN+rVV10", "program": "our DFT code", "energy_above_hull_meV_per_atom": 1, "magnetic_order": "none"}, "notes_on_the_results": {"notes": ["VASP then ran HSE06 on four of the defect's structures and on the perfect cell, with the atoms held. Those are the states that were stable in r²SCAN or might become so, and the hybrid hasn't tested any other charge. The valence-band top is the perfect cell's highest level, moved by r²SCAN's step from its k-point to the true top, and the gap of 1.2 eV is HSE06's by our DFT code.", "As the Fermi level rises through the gap, the defect's charge goes from +2 to 0. (+2/0) lies 0.68 eV above the valence-band top and 0.52 eV below the conduction-band bottom. It takes more than one electron at once (negative U), and there the charge +1 lies 0.31 eV higher. No negative state was found to be stable in the gap.", "Counting from the valence-band top, the study from r²SCAN+rVV10's energies, in the same gap, has (+2/0) at 0.48 eV.", "At a charge of +2, its nearest In (at first 2.59 Å away) moves about 0.7 Å outwards, its nearest Ag (at first 2.64 Å away) moves about 0.65 Å outwards, and its 2 nearest Cd (at first 2.64 Å away) move about 0.7 Å outwards. At a charge of 0, its nearest In (at first 2.59 Å away) moves about 0.6 Å inwards, its nearest Ag (at first 2.64 Å away) moves about 0.55 Å outwards, and its 2 nearest Cd (at first 2.64 Å away) move by up to 0.6 Å outwards and 0.7 Å inwards.", "No run was made at a negative charge, since the search stops where PBEsol shows no level of the defect's own for more electrons, so such a state isn't ruled out."]}, "run_times": {"this_property": ["Our DFT code, r²SCAN single point, 2 runs (8 atoms): 6 s (75 k-points) and 12 s (200 k-points) on 4 vCPUs (Intel Xeon 6975P-C).", "Our DFT code, r²SCAN single point with band energies, 3 runs (8 atoms): from 8 s (75 k-points, bands at 4 k-points) to 14 s (5×5×5 k-mesh, bands at 70 k-points) on 4 vCPUs, summing to 31 s.", "Our DFT code, HSE06 single point (8 atoms, 75 k-points): 36 s on 16 vCPUs (AMD EPYC).", "Our DFT code, r²SCAN DFPT Γ-point phonons, permittivity and Born charges with their ground state (8 atoms, 200 k-points, further k-points of its own for the field's response): 4.3 min on 4 vCPUs (Intel Xeon 6975P-C).", "pydefect, finite-size charge corrections, 12 runs: 2 to 3 s each on 4 vCPUs, summing to 28 s.", "Its runs, timed or not, include those on the perfect crystal, and the semilocal search for the defect's structures."]}}